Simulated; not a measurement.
{"formula": "Ba2ZrMoO6", "space_group": "I4/mmm", "property": "band gap", "method": {"name": "HSE06, without phonons or spin–orbit coupling", "program": "dft", "known_error": "In our one test on a magnet of a 4d or 5d metal HSE06's gap was about 2 eV wider than the measured one, and in 44 magnetic insulators of 3d metals it missed by 0.7 eV on average."}, "notes": ["Those differ slightly, which adds to the error of any difference between the runs, and can by itself fail a check.", "Whether the gap is direct is judged in the zone of the magnetic cell, which is twice as large as the crystal's primitive cell and folds its bands.", "An atomic sphere holds only a third to three quarters of a 4d or 5d ion's spin.", "The remaining notes are on the crystal's structure and ground state.", "The gap in r²SCAN+U may be too narrow, but a U on Mo or W can also open a gap in a crystal that is really a metal.", "r²SCAN+U can choose the wrong magnetic order, or give one to a crystal that really has none.", "With a U, an order of the d orbitals can distort a crystal far more than it really does."], "caution": "Some of these results are doubtful; see the notes after them.", "structure": {"cell": {"a": 5.826, "c": 8.394}, "sites": [["Ba", "4d", 0, 0.5, 0.25], ["Zr", "2a", 0, 0, 0], ["Mo", "2b", 0, 0, 0.5], ["O", "4e", 0, 0, 0.2487], ["O", "8h", 0.2553, 0.2553, 0]], "relaxed_in": "r²SCAN+U (U = 2.7 eV on Mo)", "starting_structure": "a calculated one from the Alexandria database"}, "values": {"band_gap_eV": 0.82, "gap_type": "indirect", "least_direct_gap_eV": 0.88, "sizes_of_the_largest_moments_within_atomic_spheres_μB": {"Mo": 1.04}}, "ground_state": {"method": "r²SCAN+U", "program": "dft", "energy_above_hull_meV_per_atom": 2, "band_gap_eV": 0.72, "magnetic_order": "antiferromagnetic"}, "notes_on_the_results": {"notes": ["HSE06 can hold up moments and open a false gap in a compound of a 4d or 5d metal that is really a metal, as many ruthenates and molybdates are.", "The remaining notes are on the crystal's structure and ground state.", "The crystal's relaxation began in space group Fm-3m with 10 atoms in the primitive cell, and didn't keep that symmetry.", "Against the structure on which the magnetic orders were first compared, the lowest one's relaxation strains the crystal by up to 1.4%."]}, "run_times": {"this_property": ["HSE06 single point (20 atoms, 32 k-points, spin-polarised): 26 s on 16 vCPUs (AMD EPYC).", "PBEsol+U single point, 2 runs (20 atoms, 8 k-points, spin-polarised): 8 to 10 s each on 4 vCPUs (AMD EPYC).", "PBEsol+U search for the lowest filling of the orbitals (20 atoms, 8 k-points, spin-polarised, light settings): 41 s on 4 vCPUs (AMD EPYC).", "HSE06 single point (20 atoms, 32 k-points, spin-polarised): 1.7 min on 16 vCPUs (AMD EPYC).", "Together these used 38 vCPU-minutes."]}}